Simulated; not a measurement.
{"formula": "Mn2VGa", "space_group": "Fm-3m", "property": "relaxed structure and ground state", "method": {"name": "r²SCAN+D3", "program": "dft", "in_general": "The crystal is relaxed with density functional theory in a plane-wave PAW code, using r²SCAN+D3, with spin. That is r²SCAN, a meta-GGA functional, with the D3(BJ) correction for dispersion forces. DFT starts from a learned potential's guess (PET-MAD or PET-OMat) where that lies near the starting structure, and from the starting structure too where the guess goes far. A few collinear magnetic orders are tried wherever a moment survives, and the relaxation keeps the starting symmetry unless such an order lowers it. All this is at 0 K, for perfectly ordered crystals, without zero-point energy, spin–orbit coupling or a Hubbard U. D3 adds an attraction between pairs of atoms, whose strength goes by their elements and their numbers of neighbours. It is used with Becke–Johnson damping and without its three-body term. D4 has one, but its pair terms differ too, since they depend on charges and have other fitted numbers. In the binding between layers, chains or molecules, that difference outweighed the triples in about half of 38 crystals that we compared. For some elements the pairs' strength can change abruptly with the number of neighbours, which put steps of up to 75 meV per atom in the energies of their measured crystals as we scaled the cells. Such steps turned up with Cr, Mn, Fe, Co, Ni, Ge, Mo, Tc, Ru, Pd, In, Sn, W, Re, Tl and Pb, though seldom with some of them.", "caveats": ["In our tests, without D3, r²SCAN made most magnetic metals' net moments too large, a few by over half. A weak moment can be several times too large, and even a large one may not be real."]}, "notes": ["In our tests, without D3, r²SCAN made most magnetic metals' net moments too large, a few by over half. A weak moment can be several times too large, and even a large one may not be real.", "The dispersion term of r²SCAN+D3 can change abruptly with an atom's number of neighbours. As we scaled measured crystals' cells, this put steps of up to 75 meV per atom in the energies of some with Mn. We didn't check this crystal or its elements' references for such a step. One could make its cell and energy wrong."], "structure": {"cell": {"a": 6.009}, "sites": [["Mn", "8c", 0.25, 0.25, 0.25], ["V", "4a", 0, 0, 0], ["Ga", "4b", 0.5, 0.5, 0.5]], "relaxed_in": "r²SCAN+D3", "starting_structure": "a calculated one from the Materials Project", "before_relaxation": {"space_group": "Fm-3m", "cell": {"a": 6.058}, "sites": [["Mn", "8c", 0.25, 0.25, 0.25], ["V", "4a", 0, 0, 0], ["Ga", "4b", 0.5, 0.5, 0.5]]}}, "values": {"volume_Å3_per_atom": 13.56, "density_g_per_cm3": 7.06, "formation_energy_eV_per_atom": -0.319, "band_gap_eV": 0.0, "magnetic_order": "ferrimagnetic", "net_spin_moment_μB_per_formula_unit": 4.38, "largest_atomic_spin_moment_μB": 3.31}, "notes_on_the_results": {"notes": ["Relaxed Mn₂VGa: space group Fm-3m, 4 atoms in the primitive cell, 13.56 Å³ per atom, 7.06 g/cm³", "Neighbours: Mn has 4 Ga at 2.60 Å, 4 V at 2.60 Å and 6 Mn at 3.00 Å. V has 8 Mn at 2.60 Å and 6 Ga at 3.00 Å. Ga has 8 Mn at 2.60 Å and 6 V at 3.00 Å.", "Formation energy: −0.319 eV per atom, from antiferromagnetic δ-Mn (space group Im-3m, not its usual form), bcc V (space group Im-3m) and α-Ga (space group Cmce).", "Magnetism: ferrimagnetic, with a net moment of 4.38 μB per formula unit (μ₀M = 0.942 T). Spins are opposed in all of the Mn–V pairs at 2.60 Å and in none of the Mn–Mn pairs at 3.00 Å. The moments within atomic spheres, whose radii are about 0.4 of each atom's shortest bond and so grow with it, are Mn 3.31, V −1.95, Ga −0.04 μB.", "This is the lowest state found from eight collinear starts. On the structure relaxed from parallel spins, rougher runs with fewer k-points give the states these energies in meV per Mn or V atom, by the share of pairs that are opposed: this order (all of Mn–V at 2.60 Å and none of Mn–Mn at 3.00 Å), 0; 3/4 of Mn–V at 2.60 Å and half of Mn–Mn at 3.00 Å (1.2 μB on V), +167; 2/3 of Mn–Mn at 3.00 Å (no moment on V), +233. Some spins of a parallel start turned over by themselves, so there is no relaxed parallel state to compare with. The list leaves out further states, from +317 up.", "Band gap (r²SCAN+D3): none, so it is a metal. The density of states at the Fermi level, averaged over about 0.1 eV, is 0.48 per eV per atom. Its spin polarisation is 0%."]}, "run_times": {"this_calculation": ["r²SCAN+D3 single point, 2 runs (spin-polarised): 6 s (4 atoms, 6×6×6 k-mesh) and 23 s (8 atoms, 432 k-points, light settings) on 4 vCPUs (Intel Xeon).", "r²SCAN+D3 relaxation (4 atoms, 9×9×9 k-mesh, spin-polarised, 5 steps): 11 s on 4 vCPUs (AMD EPYC).", "r²SCAN+D3 relaxation, 2 runs (spin-polarised): 9 s (8 atoms, 392 k-points, 9 steps) and 10 s (4 atoms, 16×16×16 k-mesh, 5 steps) on 16 vCPUs (AMD EPYC).", "r²SCAN+D3 single point, 9 runs (spin-polarised): from 7 s (4 atoms, 864 k-points, light settings) to 21 s (8 atoms, 864 k-points) on 4 vCPUs, summing to 2.0 min.", "r²SCAN+D3 single point with band energies (4 atoms, 16×16×16 k-mesh, bands at 145 k-points, spin-polarised): 19 s on 4 vCPUs (AMD EPYC).", "s-dftd3, D3 dispersion energies at several volumes (4 atoms): 1 s on 4 vCPUs (Intel Xeon).", "Together these used 17 vCPU-minutes."]}}